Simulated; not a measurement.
{"formula": "C4H20MnN2O10S2", "space_group": "P-1", "property": "electronic permittivity and Born charges", "method": {"name": "HSE06 perturbation theory, with the ions held, on the structure from r²SCAN+U+rVV10 (U = 1.7 eV on Mn), in its magnetic order", "program": "dft", "known_error": "In our tests of HSE06 on 15 magnetic insulators, beside four in which it gave no value or didn't finish, the electronic permittivity was typically 6% from the measured one, and no crystal's mean error was much over 10%, except in two compounds of Eu, whose values were 20 and 51% too high, but no tested crystal was molecular or hydrogen-bonded or was made of layers or chains."}, "notes": ["The indices and the reflectance, at normal incidence, hold well below the gap and above the vibrations, and the polarisability is by Clausius and Mossotti's relation. A single permittivity is a mean over directions, and the single index and the reflectance follow from the mean electronic permittivity. The principal indices are listed lowest first, and the birefringence is their spread.", "Tensors have x along a and y in the plane of a and b, and a Born tensor is that of the atom at its site's listed position, with a row for each direction of the field. An element's sites are numbered in the structure's order.", "The structure's stability wasn't tested in HSE06.", "The remaining notes are on the crystal's structure and ground state.", "In our tests on oxides of divalent Mn or Ni, the gap in r²SCAN with a U was mostly too narrow, by up to 1.8 eV.", "r²SCAN+U+rVV10 can choose the wrong magnetic order, or give one to a crystal that really has none."], "structure": {"cell": {"a": 5.413, "b": 6.613, "c": 9.799, "alpha": 106.69, "beta": 96.28, "gamma": 100.02}, "sites": [["N", "2i", 0.0968, 0.9025, 0.3734], ["H", "2i", 0.0165, 0.3871, 0.5798], ["H", "2i", 0.0588, 0.1279, 0.7097], ["H", "2i", 0.1019, 0.6489, 0.8029], ["H", "2i", 0.1693, 0.4544, 0.1652], ["H", "2i", 0.2149, 0.8146, 0.5558], ["H", "2i", 0.2006, 0.2166, 0.3611], ["H", "2i", 0.2403, 0.8447, 0.3199], ["H", "2i", 0.3465, 0.1773, 0.5213], ["H", "2i", 0.4383, 0.5222, 0.7478], ["H", "2i", 0.467, 0.7713, 0.7767], ["Mn", "1a", 0, 0, 0], ["C", "2i", 0.0407, 0.785, 0.4787], ["C", "2i", 0.17, 0.1403, 0.4445], ["O", "2i", 0.0509, 0.3188, 0.1551], ["O", "2i", 0.2376, 0.1131, 0.857], ["O", "2i", 0.3423, 0.9726, 0.129], ["O", "2i", 0.3565, 0.6299, 0.7213], ["O", "2i", 0.4217, 0.688, 0.2248], ["S", "2i", 0.4767, 0.7813, 0.1004]], "relaxed_in": "r²SCAN+U+rVV10 (U = 1.7 eV on Mn)", "starting_structure": "a measured one from the Crystallography Open Database"}, "values": {"electronic_permittivity": 2.49, "refractive_index": 1.58, "principal_refractive_indices": [1.548, 1.588, 1.599], "birefringence": 0.052, "reflectance_below_the_gap": 0.05, "electronic_polarisability_Å3_per_formula_unit": 25.9, "electronic_permittivity_tensor": [[2.55, 0, -0.02], [0, 2.51, -0.04], [-0.02, -0.04, 2.42]], "born_charges_e": [{"site": "N", "mean": -0.75, "tensor": [[-0.9, 0.17, 0.04], [0.15, -0.41, 0], [0.14, -0.06, -0.93]]}, {"site": "H1", "mean": 0.11, "tensor": [[0.13, 0.03, 0.07], [0.05, 0.09, 0.02], [0.08, 0.06, 0.1]]}, {"site": "H2", "mean": 0.61, "tensor": [[0.71, -0.18, 0.6], [-0.11, 0.17, -0.11], [0.55, -0.17, 0.96]]}, {"site": "H3", "mean": 0.65, "tensor": [[1.16, 0.06, -0.33], [0.02, 0.27, -0.01], [-0.31, -0.05, 0.52]]}, {"site": "H4", "mean": 0.64, "tensor": [[0.64, 0.42, 0.1], [0.51, 0.96, 0.14], [0.08, 0.08, 0.31]]}, {"site": "H5", "mean": 0.06, "tensor": [[-0.01, -0.08, -0.01], [-0.04, 0.13, -0.01], [-0.02, -0.03, 0.07]]}, {"site": "H6", "mean": 0.15, "tensor": [[0.17, 0, 0.01], [-0.01, 0.11, -0.04], [0.01, -0.09, 0.16]]}, {"site": "H7", "mean": 0.62, "tensor": [[1.02, -0.29, -0.5], [-0.16, 0.21, 0.09], [-0.65, 0.21, 0.64]]}, {"site": "H8", "mean": 0.05, "tensor": [[-0.01, 0.07, -0.04], [0.02, 0.04, -0.03], [-0.03, 0, 0.12]]}, {"site": "H9", "mean": 0.63, "tensor": [[0.5, -0.35, 0.06], [-0.41, 1.03, -0.09], [0.08, -0.11, 0.34]]}, {"site": "H10", "mean": 0.62, "tensor": [[0.35, 0.15, 0.02], [0.27, 1.0, 0.33], [0.03, 0.25, 0.5]]}, {"site": "Mn", "mean": 2.47, "tensor": [[2.87, 0.12, -0.11], [-0.15, 2.24, -0.21], [0, -0.11, 2.29]]}, {"site": "C1", "mean": 0.26, "tensor": [[0.17, 0.02, -0.1], [0.09, 0.27, -0.27], [-0.08, -0.29, 0.36]]}, {"site": "C2", "mean": 0.23, "tensor": [[0.15, -0.01, 0.05], [-0.06, 0.36, 0.3], [0.05, 0.33, 0.2]]}, {"site": "O1", "mean": -1.26, "tensor": [[-1.44, -0.22, 0.14], [-0.23, -1.28, -0.16], [0.1, -0.13, -1.07]]}, {"site": "O2", "mean": -1.65, "tensor": [[-2.55, -0.69, -0.65], [-0.5, -1.12, 0.07], [-0.16, 0.24, -1.27]]}, {"site": "O3", "mean": -1.63, "tensor": [[-1.86, 0.87, 0.17], [0.68, -2.03, -0.31], [-0.25, 0.16, -1.0]]}, {"site": "O4", "mean": -1.23, "tensor": [[-1.18, 0.06, 0.14], [0, -1.55, -0.16], [0.08, -0.05, -0.98]]}, {"site": "O5", "mean": -1.73, "tensor": [[-1.43, -0.09, 0.45], [-0.22, -2.03, 0.93], [0.33, 0.36, -1.71]]}, {"site": "S", "mean": 2.38, "tensor": [[2.95, 0, -0.17], [0.01, 2.65, -0.57], [-0.01, -0.64, 1.54]]}]}, "ground_state": {"method": "r²SCAN+U+rVV10", "program": "dft", "energy_above_hull_meV_per_atom": 105, "magnetic_order": "antiferromagnetic"}, "run_times": {"this_property": ["HSE06 single point (78 atoms, 6 k-points, spin-polarised): 1.7 min on 16 vCPUs (Intel Xeon).", "HSE06 DFPT permittivity and Born charges with their ground state (78 atoms, 6 k-points, further k-points of its own for the field's response, spin-polarised): 4.6 min on 32 vCPUs (AMD EPYC).", "Together these used 2.9 vCPU-hours."]}}